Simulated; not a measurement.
{"formula": "MgCdTe2", "space_group": "Pmc2_1", "property": "point defect", "of": {"defect": "Cd on Te's site", "site_is_one_of": [["Te", "2a", 0, 0.1639, 0.6283], ["Te", "2b", 0.5, 0.3293, 0.1211]]}, "method": {"name": "HSE06 supercell at one k-point, with the atoms held where r²SCAN+rVV10 left them after a search in PBEsol, and corrected for its size", "program": "VASP 6.6.1, with our DFT code for the band gap and the permittivities, and pydefect 0.10.1 for the correction", "known_error": "This sort of defect wasn't checked systematically, but donors' levels deeper than 0.1 eV were 0.3 eV from measured ones on average, and anion vacancies' 0.5 eV."}, "notes": ["Charges from +2 to −4 were calculated, in a supercell of 48 atoms whose images lie 10.9 Å apart. There, at one mean-value k-point, away from Γ, VASP relaxed 20 defect structures with PBEsol, and then, with r²SCAN+rVV10, the best at each charge that the defect held. A relaxation stops, often at its first step in the second functional, once it is predicted to gain under 4 meV more in the first or 8 meV in the second, and that gain is counted. One that runs out of steps may have up to 50 meV left. The size correction (after Kumagai and Oba) uses a static permittivity of 8.3 to 8.8 by axis.", "Only the nearest neighbours are listed, so longer bonds may be left out.", "The remaining notes are on the crystal's structure and ground state.", "The gap in r²SCAN+rVV10 is typically 20 to 30% too narrow, by our tests.", "With spin–orbit coupling a gap in r²SCAN+rVV10 is usually too narrow, so it needn't be nearer the real one than the gap without."], "caution": "Some of these results are doubtful; see the notes after them.", "values": {"host_band_gap_eV": 2.42, "stable_charges": [2, 1, 0, -1], "transition_levels": [{"charges": "+2/+1", "above_valence_band_eV": 1.31, "below_conduction_band_eV": 1.11}, {"charges": "+1/0", "above_valence_band_eV": 1.43, "below_conduction_band_eV": 0.99}, {"charges": "0/-1", "above_valence_band_eV": 2.08, "below_conduction_band_eV": 0.34}]}, "structure": {"cell": {"a": 4.588, "b": 7.908, "c": 7.498}, "sites": [["Mg", "2a", 0, 0.1665, 0], ["Cd", "2b", 0.5, 0.3332, 0.4986], ["Te", "2a", 0, 0.1639, 0.6283], ["Te", "2b", 0.5, 0.3293, 0.1211]], "relaxed_in": "r²SCAN+rVV10", "starting_structure": "a calculated one from the Alexandria database"}, "ground_state": {"method": "r²SCAN+rVV10", "program": "our DFT code", "energy_above_hull_meV_per_atom": 4, "magnetic_order": "none"}, "notes_on_the_results": {"notes": ["VASP then ran HSE06 on five of the defect's structures and on the perfect cell, with the atoms held. Those are the states that were stable in r²SCAN or might become so, and the hybrid hasn't tested any other charge. The valence-band top is the perfect cell's highest level, moved by r²SCAN's step from its k-point to the true top, and the gap of 2.4 eV is HSE06's by our DFT code. These values leave out spin–orbit coupling, which narrows the ground state's gap by 0.25 eV.", "As the Fermi level rises through the gap, the defect's charge goes from +2 to +1, then 0, then −1. (+2/+1) lies 1.31 eV above the valence-band top and 1.11 eV below the conduction-band bottom. (+1/0) lies 1.43 eV above the valence-band top and 0.99 eV below the conduction-band bottom. (0/−1) lies 2.08 eV above the valence-band top and 0.34 eV below the conduction-band bottom.", "Counting from the valence-band top, the study from r²SCAN+rVV10's energies, in the same gap, has (+2/+1) at 1.12 eV; (+1/0) at 1.26 eV; (0/−1) at 2.00 eV.", "At a charge of −1, with one unpaired electron and 62% of the atoms' spin on two Cd and one Mg, it has 2 Cd at 2.73 to 2.83 Å and 2 Mg at 2.78 to 2.98 Å, where Te had 2 Mg at 2.79 Å and 2 Cd at 2.83 Å, and lies 0.4 Å off the site, and one Cd atom has moved 1.4 Å off its site. At a charge of 0, it has 2 Cd at 2.72 Å and 2 Mg at 2.97 to 3.01 Å, where Te had 2 Mg at 2.79 Å and 2 Cd at 2.83 Å, and one Cd atom has moved 1.6 Å off its site. At a charge of +1, with one unpaired electron and 76% of the atoms' spin on three Cd and two Te, it has 2 Cd at 2.79 Å and 1 Mg at 3.28 Å, where Te had 2 Mg at 2.79 Å and 2 Cd at 2.83 Å (of which 1 Mg is now 3.59 Å away), and lies 0.3 Å off the site. At a charge of +2, it has 1 Cd at 3.04 Å, 2 Mg at 3.12 to 3.19 Å and 2 Te at 3.47 to 3.57 Å, where Te had 2 Mg at 2.79 Å and 2 Cd at 2.83 Å (of which 1 Cd is now 4.93 Å away), and lies 1.4 Å off the site.", "It didn't settle on every site, so a lower one may have been missed.", "The charge +1 is stable by only 0.06 eV, which is within this method's error, so it may not be stable at all. HSE06 often makes so wide a gap too narrow, by a few tenths of an eV or, in the widest, by over 2 eV, so levels may lie further from one edge or both than is given, and one just inside the true gap may be missed.", "Another form of this crystal is 1 meV per atom lower, so this one may be unstable to a distortion that this supercell can't hold."]}, "run_times": {"this_property": ["Our DFT code, r²SCAN single point, 2 runs (8 atoms): 8 s (45 k-points) and 16 s (144 k-points) on 4 vCPUs (AMD EPYC).", "Our DFT code, r²SCAN single point with band energies, 3 runs (8 atoms): from 9 s (45 k-points, bands at 4 k-points) to 16 s (45 k-points, bands at 48 k-points) on 4 vCPUs (AMD EPYC), summing to 37 s.", "Our DFT code, HSE06 single point with band energies (8 atoms, 45 k-points, bands at 2 k-points): 67 s on 16 vCPUs (AMD EPYC).", "Our DFT code, r²SCAN DFPT Γ-point phonons, permittivity and Born charges with their ground state (8 atoms, 54 k-points, 128-point k-mesh for the density and further k-points of its own for the field's response): 78 s on 16 vCPUs (AMD EPYC).", "pydefect, finite-size charge corrections, 27 runs: 2 to 3 s each on 4 vCPUs, summing to 56 s.", "Its runs, timed or not, include those on the perfect crystal, and the semilocal search for the defect's structures."]}}